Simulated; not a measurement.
{"formula": "C14H15N5O", "space_group": "P-1", "property": "effective masses", "method": {"name": "r²SCAN+rVV10 without spin–orbit coupling or phonons, as the bare bands' conductivity masses, averaged over each edge's carriers at 300 K", "program": "The DFT code and BoltzTraP2 26.3.1", "known_error": "We have no test on crystals of molecules or on bands as narrow as its electrons', whose masses depend strongly on the functional, and whose real carriers often hop as small polarons."}, "notes": ["A carrier's mass is the harmonic mean over directions.", "The distance to the next band is the least at one k-point, among the states within 0.1 eV of the edge.", "A density-of-states mass gives the effective density of states at 300 K, and can lie under the conductivity mass where a band isn't parabolic.", "Values are capped at 50 mₑ. A heavier mass is only rough, and the interpolation's noise can make it far too light.", "Coordinates of k are in the reciprocal axes of the conventional cell."], "caution": "The crystal's structure or ground state is in some doubt; see the notes after the results.", "values": {"electron_mass_mₑ": 17, "electron_masses_by_direction_mₑ": {"at 7° from [1−11]": 6.8, "at 26° from the normal to the bc plane": 46, "at 11° from [111]": "over 50"}, "electron_density_of_states_mass_mₑ": 11, "effective_density_of_conduction_states_at_300_K_per_cm3": 9.4e+20, "conduction_bottom_at": "zone-boundary point k = (0.5, 0, −0.5)", "distance_to_the_next_conduction_band_eV": 0.07, "hole_mass_mₑ": 1.8, "hole_masses_by_direction_mₑ": {"at 4° from b": 0.65, "at 5° from the normal to the bc plane": 13, "at 5° from c": 42}, "hole_density_of_states_mass_mₑ": 4.0, "effective_density_of_valence_states_at_300_K_per_cm3": 2e+20, "valence_top_at": "zone-boundary point k = (0, 0, 0.5)", "distance_to_the_next_valence_band_eV": 0.13}, "structure": {"cell": {"a": 5.91, "b": 10.058, "c": 10.626, "alpha": 93.17, "beta": 98.93, "gamma": 102.21}, "sites": [["C", "2i", -0.0031, 0.4966, 0.1882], ["C", "2i", 0.0523, 0.6254, 0.1246], ["C", "2i", 0.1178, 0.2976, 0.8981], ["C", "2i", 0.1355, 0.8596, 0.0167], ["C", "2i", 0.1524, 0.0424, 0.345], ["C", "2i", 0.1612, 0.9156, 0.3847], ["C", "2i", 0.1789, 0.6595, 0.476], ["C", "2i", 0.3042, 0.7812, 0.0369], ["C", "2i", 0.3282, 0.25, 0.2456], ["C", "2i", 0.3337, 0.1181, 0.2899], ["C", "2i", 0.3533, 0.8558, 0.3706], ["C", "2i", 0.4394, 0.3286, 0.5965], ["C", "2i", 0.463, 0.0673, 0.6839], ["C", "2i", 0.4739, 0.9398, 0.7226], ["H", "2i", 0.003, 0.0856, 0.3567], ["H", "2i", 0.0043, 0.6409, 0.4174], ["H", "2i", 0.0195, 0.8616, 0.4285], ["H", "2i", 0.1718, 0.956, 0.9741], ["H", "2i", 0.1775, 0.7167, 0.5665], ["H", "2i", 0.215, 0.561, 0.4978], ["H", "2i", 0.291, 0.3337, 0.8742], ["H", "2i", 0.3208, 0.4704, 0.165], ["H", "2i", 0.2972, 0.2842, 0.5166], ["H", "2i", 0.3112, 0.1075, 0.6958], ["H", "2i", 0.33, 0.8821, 0.7635], ["H", "2i", 0.3745, 0.3132, 0.6863], ["H", "2i", 0.476, 0.8144, 0.01], ["H", "2i", 0.4802, 0.301, 0.2056], ["H", "2i", 0.4886, 0.4384, 0.5911], ["O", "2i", 0.1917, 0.5403, 0.7746], ["N", "2i", 0.0761, 0.1799, 0.9514], ["N", "2i", 0.1524, 0.3066, 0.2515], ["N", "2i", 0.1725, 0.4285, 0.1997], ["N", "2i", 0.2636, 0.6643, 0.0908], ["N", "2i", 0.3563, 0.7282, 0.4068]], "relaxed_in": "r²SCAN+rVV10", "starting_structure": "a measured one from the Crystallography Open Database"}, "ground_state": {"method": "r²SCAN+rVV10", "program": "dft", "energy_above_hull_meV_per_atom": 234, "magnetic_order": "none"}, "notes_on_the_results": {"notes": ["Electrons, whose edge lies at the zone-boundary point k = (0.5, 0, −0.5): 6.78 mₑ at 7° from [1−11], 46.5 at 26° from the normal to the bc plane and 82 at 11° from [111], with a harmonic mean of 16.6. Their density-of-states mass, with all bands and valleys, is 11.2 mₑ. At the edge's own wavevector, the next band lies 0.22 eV higher. Among the states within 0.1 eV of the edge, that vertical distance falls to about 0.07 eV.", "The remaining notes are on the crystal's structure and ground state.", "Its volume ends 8% smaller than in the measured structure from which it began. The calculation leaves out thermal and zero-point expansion.", "In our tests on crystals of molecules, so narrow a gap in r²SCAN+rVV10 was typically 25 to 40% narrower than HSE06's, which may itself be too narrow."]}, "run_times": {"this_property": ["r²SCAN+rVV10 single point with band energies, 5 runs (70 atoms, 16 k-points): from 18 s (bands at 43 k-points) to 1.8 min (bands at 320 k-points) on 16 vCPUs, summing to 4.5 min.", "BoltzTraP2, band interpolation and Boltzmann transport (70 atoms, 4 bands, 571 irreducible k-points): 4 s on 4 vCPUs (AMD EPYC).", "Together these used 72 vCPU-minutes."]}}